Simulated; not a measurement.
{"formula": "KHC2O4", "space_group": "P2_1/c", "property": "effective masses", "method": {"name": "r²SCAN+rVV10 without spin–orbit coupling or phonons, as the bare bands' conductivity masses, averaged over each edge's carriers at 300 K", "program": "The DFT code and BoltzTraP2 26.3.1", "known_error": "In our tests against HSE06 with spin–orbit coupling, r²SCAN's mean masses were 8% off for the electrons of 12 semiconductors and 13% off for the holes of nine, which were mostly too light."}, "notes": ["A carrier's mass is the harmonic mean over directions.", "The distance to the next band is the least at one k-point, among the states within 0.1 eV of the edge.", "Coordinates of k are in the reciprocal axes of the conventional cell.", "The remaining notes are on the crystal's structure and ground state.", "The gap in r²SCAN+rVV10 is typically 20 to 30% too narrow, by our tests."], "values": {"electron_mass_mₑ": 2.2, "electron_masses_by_direction_mₑ": {"at 6° from [101]": 1.3, "at 22° from [10−1]": 2.1, "along b": 7.2}, "electron_density_of_states_mass_mₑ": 2.4, "effective_density_of_conduction_states_at_300_K_per_cm3": 9.4e+19, "conduction_bottom_at": "Γ", "distance_to_the_next_conduction_band_eV": 0.0, "hole_mass_mₑ": 2.9, "hole_masses_by_direction_mₑ": {"at 22° from [101]": 1.1, "along b": 9.3, "at 6° from [10−1]": 34}, "hole_density_of_states_mass_mₑ": 8.1, "effective_density_of_valence_states_at_300_K_per_cm3": 5.8e+20, "valence_top_at": "near k = (0.38, 0, 0.3)", "distance_to_the_next_valence_band_eV": 0.0}, "structure": {"cell": {"a": 4.243, "b": 12.938, "c": 7.086, "beta": 98.37}, "sites": [["K", "4e", 0.2145, 0.0666, 0.2623], ["H", "4e", 0.1411, 0.7243, 0.9818], ["C", "4e", 0.3052, 0.155, 0.7189], ["C", "4e", 0.4125, 0.6748, 0.6198], ["O", "4e", 0.1359, 0.2326, 0.6657], ["O", "4e", 0.2709, 0.6025, 0.5348], ["O", "4e", 0.2713, 0.0652, 0.6572], ["O", "4e", 0.3437, 0.7277, 0.0864]], "relaxed_in": "r²SCAN+rVV10", "starting_structure": "a calculated one from the Materials Project"}, "ground_state": {"method": "r²SCAN+rVV10", "program": "dft", "energy_above_hull_meV_per_atom": 82, "magnetic_order": "none"}, "run_times": {"this_property": ["r²SCAN+rVV10 single point with band energies, 6 runs (32 atoms, 36 k-points): from 6 s (bands at 1 k-point) to 30 s (bands at 293 k-points) on 16 vCPUs (AMD EPYC), summing to 2.1 min.", "BoltzTraP2, band interpolation and Boltzmann transport (32 atoms, 8 bands, 570 irreducible k-points): 5 s on 4 vCPUs (Intel Xeon).", "Together these used 34 vCPU-minutes."]}}